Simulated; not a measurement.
{"formula": "Lu4PdGa12", "space_group": "Im-3m", "property": "electric field gradients and quadrupole couplings", "method": {"name": "r²SCAN", "program": "dft", "known_error": "In our tests on 74 crystals, 83 quadrupole couplings of various elements lay typically 10% from the measured ones, and within 25% four times in five, though small ones can be far off."}, "notes": ["Spin–orbit coupling is left out, which can move the gradients at and beside Lu. In our tests it moved some heavy elements' by next to nothing, and Bi's in Bi₂Se₃ by over half."], "caution": "Some of these results are doubtful; see the notes after them.", "values": {"sites": null}, "structure": {"cell": {"a": 8.456}, "sites": [["Lu", "8c", 0.25, 0.25, 0.25], ["Pd", "2a", 0, 0, 0], ["Ga", "12d", 0.25, 0, 0.5], ["Ga", "12e", 0.2969, 0, 0]], "relaxed_in": "r²SCAN", "starting_structure": "a calculated one from the Materials Project"}, "ground_state": {"method": "r²SCAN", "program": "dft", "energy_above_hull_meV_per_atom": 0, "magnetic_order": "none"}, "notes_on_the_results": {"notes": ["The gradients are for atoms at rest. Vzz is the tensor's principal value of largest size, in 10²¹ V/m², and η its asymmetry. C_Q is the size of eQVzz/h, for ⁶⁹Ga, which has spin 3/2 and Q = +171 mb (Stone, IAEA, INDC(NDS)-0833, 2021). A site's number counts its element's sites in the structure's order. None is given as a value, since a gradient at Ga didn't settle.", "At Ga1, Vzz = +5.98 along ⟨100⟩ and η = 0, so ⁶⁹Ga has C_Q = 24.7 MHz and its NQR line at 12.4 MHz.", "The gradient at Ga2 didn't settle, since its Vzz of about +0.27 changes by 0.24 on a coarser mesh of k-points.", "By Löwdin's projections, Ga1's p orbital along the axis of Vzz holds 0.59 electrons, and the two across it 0.75 each on average. These counts move charge from anions to cations, so they compare only between sites with like neighbours, and to about 0.03 electron. In our tests an imbalance of under 0.2 electron followed the gradient poorly.", "Vzz at other sites: Lu +9.55, Pd 0 by symmetry.", "At another element's site that isn't called unsure, a coarser mesh of k-points may change the gradient by up to a quarter, or by 0.04 × 10²¹ V/m² where it is small."]}, "run_times": {"this_property": ["r²SCAN single point with electric field gradients (17 atoms, 9×9×9 k-mesh): 11 s on 16 vCPUs (AMD EPYC).", "r²SCAN single point with electric field gradients (17 atoms, 7×7×7 k-mesh): 25 s on 4 vCPUs (AMD EPYC).", "r²SCAN single point (17 atoms, 7×7×7 k-mesh): 39 s on 4 vCPUs (AMD EPYC).", "Together these used 7.2 vCPU-minutes."]}}